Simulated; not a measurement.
{"material": "amorphous SiO₂/largely crystalline HfO₂ with an oxide layer of 75% Zr and 25% Pb", "family": "dipole layers between amorphous silica and largely crystalline hafnia", "design": {"dopant": "Zr", "codopant": "Pb", "share": 25}, "added_cations_1e14_per_cm2": {"Pb": 1.81, "Zr": 5.44}, "method": "Learned potentials made this structure. NEP89 quenched the two films, and PET-MAD relaxed them, and then, with every mass set to 25 u, melted the middle of the stack at 5000 K, held it at 3200 K for 4.5 ps, cooled it to 1400 K in 9 ps and then to 100 K, and relaxed it. r²SCAN at 500 eV (PAW, Γ point, dipole correction) then relaxed it for up to 12 steps, towards 0.12 eV/Å. Atoms tagged 0 stayed where the potentials put them, and those tagged 2 moved as one body. The undoped stacks' and crystalline oxides' values were calculated beforehand in the DFT code, with the same PAW files. A threshold shift is the vacuum step of a blank, which is the same stack with a layer of HfO₂, less this stack's.", "check_against_measurements": "This method missed its check: for six elements, differences between mean shifts were 0.32 V off, where 0.25 was allowed and predicting no change gives 0.44. That supports a large change's direction, and not its size. The other quantities are unchecked. No measured shift was compared for Pb. No measured shift was compared for Zr.", "limits": "There is no silicon channel, gate metal or fixed charge, and the layer was put at the interface by hand. The potentials have no explicit long-range electrostatics. PET-MAD's energies favour large dipoles more than r²SCAN's do, so it probably exaggerates differences between layers. The slab's free faces can set its gap. The melt's height is fixed by an assumed volume for each oxide, which the added thickness mostly repeats.", "note": "This is one small glass. Its step scatters from glass to glass by 0.6 to 1.2 V, depending on the layer, so only the mean of many is a prediction. A state's shares are as the DFT code divides it among the atoms, and another division would give other shares.", "zero_of_the_shifts": "The blank only adds HfO₂ to HfO₂, which should shift nothing, yet its vacuum step lies 0.26 ± 0.05 V from that of the stack with no layer, for an unknown cause. So the zero of these shifts is unsure by about that much, and those from the blank were mostly more negative than the measured ones. This layer's mean shift is negative from the blank and positive from the stack with no layer, so the calculation doesn't show which way it moves a threshold.", "threshold_shift_of_all_cells_V": {"mean": -0.246, "standard_error": 0.059, "cells": 128, "mean_from_the_stack_with_no_layer": 0.019}, "r2SCAN": {"vacuum_step_hafnia_less_silica_eV": -1.273, "slab_gap_eV": 3.98, "highest_filled_state_shares": {"O": 0.75, "Si": 0.03, "Hf": 0.01, "Zr": 0.01, "Pb": 0.21}, "lowest_empty_state_shares": {"O": 0.36, "Si": 0.01, "Hf": 0.17, "Zr": 0.45, "Pb": 0.01}, "threshold_shift_V": -0.654, "largest_force_left_eV_per_angstrom": 0.047, "dopants": {"Pb": {"effective_coordination_number": 3.63, "oxygen_bond_angstrom": 2.397, "share_of_its_oxygens_on_Si": 0.67, "share_of_its_oxygens_on_Hf": 0.5}, "Zr": {"effective_coordination_number": 5.28, "oxygen_bond_angstrom": 2.091, "share_of_its_oxygens_on_Si": 0.23, "share_of_its_oxygens_on_Hf": 0.73}}, "Si_O_Si_bridges": 42, "oxygens_on_one_Si": 12, "O_O_bonds": 0}, "structure_from_the_learned_potentials": {"cell_angstrom": [10.5, 10.5, 29.0], "elements": "O O O O Si O O Si Si Si O O Si O O O O Si Si O O O O O Si Si O Si O O O O O Si Si Si O Si Si Si Si O O O O O O Si O O O O O O O O O O Si Si Si O O Si O O Si O O O Si O O O O O Hf O O Hf O O O O Hf O O O O O O O Hf O Hf O Hf O O Hf O O Hf Hf Hf Hf O Hf Hf O O Hf O O Hf O O O O O O Hf Hf O Hf O O O O O Hf Hf Hf O O Hf O Hf O O Hf O O O Zr O O Pb O O O O Zr O Zr Zr O Pb Zr O O O O Zr O O", "tags": "1011010000011000100100010110010101111111100011011001010111101110100100012111122221221221111122111222111211122112121221212111211212122222122112221111111111111111111111", "positions_angstrom": [[2.212, 5.655, 10.503], [8.428, 9.501, 7.334], [1.209, 2.614, 9.57], [9.846, 3.33, 14.311], [6.46, 1.243, 5.858], [8.172, 8.554, 12.264], [7.334, 5.438, 5.575], [0.918, 10.482, 6.372], [5.293, 10.36, 8.103], [8.407, 6.592, 6.033], [3.147, 2.494, 5.941], [7.115, 6.473, 14.954], [7.301, 7.878, 11.076], [2.041, 4.934, 5.911], [6.105, 4.55, 7.825], [6.341, 0.931, 7.45], [5.252, 0.094, 9.687], [0.314, 2.493, 8.185], [7.405, 8.448, 8.03], [2.734, 7.974, 9.032], [0.814, 1.424, 7.095], [8.409, 8.034, 5.203], [5.873, 8.886, 7.641], [4.716, 5.211, 10.062], [0.693, 5.272, 6.779], [4.434, 8.22, 12.242], [5.197, 1.433, 11.932], [3.574, 0.929, 5.986], [9.287, 2.164, 8.578], [5.197, 2.712, 9.57], [3.861, 0.274, 7.462], [3.277, 9.296, 11.816], [2.281, 0.068, 5.474], [1.409, 8.984, 9.064], [0.135, 4.356, 13.342], [1.851, 8.005, 16.54], [8.617, 9.027, 15.078], [1.701, 6.723, 9.414], [8.716, 2.295, 10.136], [8.088, 4.924, 11.794], [1.892, 10.135, 11.68], [7.872, 6.982, 7.525], [10.147, 10.115, 5.424], [5.003, 0.852, 5.188], [5.727, 8.236, 11.279], [0.513, 7.805, 9.848], [0.218, 3.897, 7.444], [5.75, 1.456, 10.423], [2.086, 1.328, 11.866], [9.927, 5.966, 6.008], [1.153, 6.205, 8.007], [7.583, 6.278, 11.074], [7.592, 0.254, 5.198], [3.899, 6.675, 12.21], [3.555, 4.084, 7.952], [7.381, 1.429, 10.394], [1.136, 5.299, 14.239], [8.408, 3.824, 10.614], [0.915, 2.306, 11.154], [6.264, 4.364, 6.193], [3.646, 5.354, 11.292], [1.536, 10.224, 10.069], [9.509, 5.272, 12.57], [4.898, 4.13, 8.865], [9.891, 1.701, 11.131], [6.743, 2.852, 5.743], [3.355, 4.049, 6.326], [0.925, 3.578, 12.144], [0.94, 9.397, 7.576], [4.732, 4.597, 5.638], [8.635, 9.6, 5.725], [7.643, 8.496, 9.62], [4.546, 9.573, 21.997], [5.124, 8.232, 16.757], [0.975, 3.647, 16.591], [0.471, 0.901, 20.531], [0.523, 2.648, 19.665], [7.315, 0.827, 23.756], [2.017, 9.571, 21.79], [0.775, 2.574, 23.379], [7.315, 7.829, 23.768], [4.48, 3.558, 19.644], [7.314, 4.322, 23.762], [4.872, 4.327, 23.805], [9.563, 2.758, 16.184], [4.871, 7.821, 23.808], [4.55, 2.576, 21.992], [8.446, 7.869, 20.196], [8.169, 0.867, 20.124], [9.389, 2.597, 18.34], [2.782, 7.974, 15.231], [7.499, 3.521, 16.073], [6.02, 2.574, 23.385], [9.793, 9.573, 21.999], [4.018, 1.862, 18.768], [2.625, 9.124, 17.528], [7.649, 2.748, 19.522], [4.873, 0.826, 23.808], [7.266, 6.082, 21.807], [6.018, 9.573, 23.388], [8.956, 4.192, 20.222], [7.892, 9.522, 17.635], [9.672, 9.986, 16.69], [0.77, 6.074, 23.381], [7.555, 9.532, 19.605], [4.231, 8.201, 18.569], [8.343, 1.122, 16.05], [3.432, 7.824, 22.276], [6.014, 6.075, 23.388], [1.87, 1.576, 18.432], [0.394, 1.082, 16.099], [8.679, 7.825, 22.29], [3.471, 0.526, 20.114], [7.264, 9.575, 21.803], [5.011, 4.677, 18.076], [4.549, 6.076, 21.988], [10.127, 4.328, 23.81], [4.153, 6.236, 18.86], [2.068, 7.827, 23.754], [5.442, 2.544, 14.631], [9.795, 6.077, 21.995], [1.702, 6.156, 19.449], [6.324, 1.564, 16.194], [2.623, 8.029, 19.932], [3.435, 4.325, 22.273], [10.497, 9.689, 18.485], [5.66, 9.114, 19.458], [2.022, 2.576, 21.79], [10.347, 6.307, 19.054], [2.068, 4.321, 23.748], [4.168, 9.511, 15.331], [3.437, 0.824, 22.274], [8.683, 4.326, 22.288], [10.128, 0.825, 23.808], [9.797, 2.578, 21.996], [0.773, 9.571, 23.38], [3.173, 0.639, 14.544], [8.685, 0.825, 22.285], [2.068, 0.822, 23.744], [7.672, 6.836, 17.679], [8.408, 6.062, 19.328], [2.019, 6.08, 21.795], [10.126, 7.822, 23.812], [7.27, 2.58, 21.801], [7.119, 8.029, 16.192], [3.714, 4.022, 12.218], [0.376, 8.435, 16.117], [10.2, 7.879, 13.5], [1.717, 4.239, 19.695], [4.711, 5.108, 15.983], [7.014, 4.403, 12.886], [6.886, 4.584, 18.826], [3.905, 2.261, 13.244], [0.733, 9.66, 12.637], [2.344, 1.788, 16.198], [6.413, 4.658, 14.803], [6.14, 10.233, 15.374], [7.656, 10.393, 13.441], [1.564, 10.069, 19.634], [6.171, 1.965, 18.235], [1.969, 6.51, 17.277], [3.509, 3.341, 17.281], [4.204, 0.833, 16.902], [2.391, 4.841, 15.79], [2.715, 3.159, 14.715], [4.937, 8.687, 13.702]]}, "structure_after_r2SCAN": {"cell_angstrom": [10.5, 10.5, 29.0], "elements": "O O O O Si O O Si Si Si O O Si O O O O Si Si O O O O O Si Si O Si O O O O O Si Si Si O Si Si Si Si O O O O O O Si O O O O O O O O O O Si Si Si O O Si O O Si O O O Si O O O O O Hf O O Hf O O O O Hf O O O O O O O Hf O Hf O Hf O O Hf O O Hf Hf Hf Hf O Hf Hf O O Hf O O Hf O O O O O O Hf Hf O Hf O O O O O Hf Hf Hf O O Hf O Hf O O Hf O O O Zr O O Pb O O O O Zr O Zr Zr O Pb Zr O O O O Zr O O", "tags": "1011010000011000100100010110010101111111100011011001010111101110100100012111122221221221111122111222111211122112121221212111211212122222122112221111111111111111111111", "positions_angstrom": [[2.201, 5.706, 10.472], [8.428, 9.501, 7.334], [1.228, 2.633, 9.534], [9.776, 3.523, 14.079], [6.46, 1.243, 5.858], [8.031, 8.664, 12.196], [7.334, 5.438, 5.575], [0.918, 10.482, 6.372], [5.293, 10.36, 8.103], [8.407, 6.592, 6.033], [3.147, 2.494, 5.941], [7.033, 6.632, 14.646], [7.206, 7.957, 11.009], [2.041, 4.934, 5.911], [6.105, 4.55, 7.825], [6.341, 0.931, 7.45], [5.251, 0.111, 9.68], [0.314, 2.493, 8.185], [7.405, 8.448, 8.03], [2.718, 8.018, 9.032], [0.814, 1.424, 7.095], [8.409, 8.034, 5.203], [5.873, 8.886, 7.641], [4.722, 5.281, 9.994], [0.693, 5.272, 6.779], [4.383, 8.288, 12.159], [5.21, 1.412, 11.922], [3.574, 0.929, 5.986], [9.287, 2.164, 8.578], [5.172, 2.732, 9.595], [3.861, 0.274, 7.462], [3.184, 9.336, 11.783], [2.281, 0.068, 5.474], [1.393, 9.022, 9.067], [0.109, 4.527, 13.139], [1.771, 8.207, 16.226], [8.55, 9.214, 14.815], [1.684, 6.767, 9.392], [8.694, 2.354, 10.099], [8.057, 5.017, 11.614], [1.828, 10.217, 11.651], [7.872, 6.982, 7.525], [10.147, 10.115, 5.424], [5.003, 0.852, 5.188], [5.621, 8.281, 11.128], [0.495, 7.84, 9.835], [0.218, 3.897, 7.444], [5.746, 1.468, 10.412], [2.056, 1.406, 11.803], [9.927, 5.966, 6.008], [1.153, 6.205, 8.007], [7.499, 6.366, 10.946], [7.592, 0.254, 5.198], [3.885, 6.73, 12.17], [3.555, 4.084, 7.952], [7.377, 1.469, 10.387], [1.099, 5.492, 14.009], [8.37, 3.906, 10.449], [0.896, 2.387, 11.106], [6.264, 4.364, 6.193], [3.648, 5.438, 11.213], [1.486, 10.283, 10.04], [9.495, 5.41, 12.32], [4.898, 4.13, 8.865], [9.863, 1.815, 11.132], [6.743, 2.852, 5.743], [3.355, 4.049, 6.326], [0.951, 3.703, 12.017], [0.94, 9.397, 7.576], [4.732, 4.597, 5.638], [8.635, 9.6, 5.725], [7.651, 8.59, 9.597], [4.411, 9.841, 21.66], [5.039, 8.419, 16.5], [0.896, 3.828, 16.343], [0.365, 1.162, 20.219], [0.463, 2.91, 19.375], [7.18, 1.095, 23.42], [1.882, 9.84, 21.454], [0.64, 2.842, 23.042], [7.18, 8.097, 23.431], [4.438, 3.805, 19.359], [7.18, 4.59, 23.426], [4.737, 4.596, 23.468], [9.481, 2.96, 15.943], [4.736, 8.089, 23.471], [4.415, 2.844, 21.655], [8.316, 8.123, 19.855], [8.068, 1.13, 19.803], [9.315, 2.841, 18.068], [2.687, 8.187, 14.911], [7.428, 3.727, 15.839], [5.885, 2.842, 23.049], [9.658, 9.841, 21.663], [3.959, 2.11, 18.478], [2.55, 9.356, 17.182], [7.559, 3.015, 19.22], [4.738, 1.094, 23.471], [7.131, 6.35, 21.471], [5.884, 9.841, 23.052], [8.85, 4.468, 19.901], [7.766, 9.753, 17.314], [9.571, 10.176, 16.409], [0.635, 6.342, 23.045], [7.449, 9.801, 19.277], [4.132, 8.45, 18.287], [8.272, 1.323, 15.762], [3.297, 8.092, 21.94], [5.879, 6.343, 23.052], [1.782, 1.813, 18.152], [0.293, 1.273, 15.846], [8.544, 8.094, 21.953], [3.366, 0.786, 19.809], [7.13, 9.843, 21.467], [4.922, 4.928, 17.801], [4.414, 6.344, 21.652], [9.992, 4.596, 23.473], [4.077, 6.489, 18.585], [1.933, 8.095, 23.418], [5.359, 2.742, 14.453], [9.66, 6.345, 21.659], [1.614, 6.412, 19.148], [6.263, 1.739, 15.956], [2.519, 8.292, 19.625], [3.3, 4.593, 21.937], [10.387, 9.9, 18.209], [5.555, 9.395, 19.139], [1.887, 2.844, 21.454], [10.265, 6.54, 18.726], [1.933, 4.589, 23.411], [4.084, 9.703, 15.126], [3.302, 1.092, 21.937], [8.548, 4.594, 21.952], [9.993, 1.093, 23.471], [9.662, 2.846, 21.659], [0.638, 9.84, 23.044], [3.056, 0.791, 14.346], [8.55, 1.093, 21.949], [1.933, 1.09, 23.408], [7.639, 7.076, 17.308], [8.322, 6.327, 18.981], [1.884, 6.348, 21.458], [9.991, 8.09, 23.475], [7.135, 2.848, 21.465], [7.008, 8.232, 15.831], [3.73, 4.096, 12.1], [0.279, 8.614, 15.858], [10.094, 7.991, 13.347], [1.677, 4.501, 19.39], [4.6, 5.32, 15.702], [6.999, 4.451, 12.69], [6.8, 4.855, 18.505], [3.844, 2.357, 13.102], [0.635, 9.811, 12.594], [2.218, 1.975, 15.969], [6.328, 4.816, 14.554], [6.062, 10.435, 15.106], [7.648, 10.644, 13.181], [1.454, 10.332, 19.327], [6.093, 2.193, 17.968], [1.919, 6.732, 16.985], [3.413, 3.574, 17.029], [4.136, 1.045, 16.659], [2.355, 5.02, 15.555], [2.63, 3.314, 14.493], [4.946, 8.785, 13.579]]}, "run_times": ["melt and quench of 2 cells with the learned potential PET-MAD, 64 runs (166 atoms): 2,293 to 5,320 s each on 4 vCPUs (AMD EPYC, Intel Xeon).", "r²SCAN relaxation, 128 runs (166 atoms): 128 to 1,080 s each on 16 vCPUs (AMD EPYC, Intel Xeon).", "HSE06 single point, 4 runs (166 atoms): 468 to 737 s each on 16 vCPUs (AMD EPYC, Intel Xeon)."]}